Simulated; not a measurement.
{"material": "YAs on ZnO(0001)", "family": "contacts to zinc oxide and gallium oxide", "design": {"semiconductor": "ZnO", "face": "(0001)", "contact": "YAs"}, "name": "YAs on ZnO(0001)", "semiconductor": "ZnO", "semiconductor_face": "(0001)", "contact": "YAs", "contact_structure": "rock salt", "contact_space_group": "Fm-3m", "spin": "none, so any magnetic order is left out", "terminating_element": null, "segregated_element": null, "method": "Periodic cells of alternating semiconductor and contact, each with two interfaces and its own orientation of the contact, which takes the strain. The learned potential PET-MAD chose each cell's endings and arrangement. Our DFT code then relaxed all but the semiconductor's middle in r²SCAN (PAW, 480 eV). A barrier joins r²SCAN's Fermi level to the bulk's HSE06 band edges through the electrostatic potential in that middle, with spin–orbit coupling in the valence edge. It is the named face's, and the interface energy is the mean of that face's and the opposite one's. The interface energy is against the bulk semiconductor and the strained contact, whose strain energy is the learned potential's, at the chemical potentials given, which are in the middle of any range that is left free, and against the pure element for any added atoms. That with no reservoir has each cell at the potentials that favour it least, of those that the two crystals allow. A relaxation has settled once its forces are under 0.12 eV/Å and the next step promises under 0.03 eV, or once they are under 0.35 eV/Å and two steps have gained under 0.03 eV.", "check_against_measurements": {"summary": "This method failed its comparison with measurements on such contacts. Against published electron barriers of 28 contacts on ZnO and β-Ga₂O₃, it was 0.57 eV off (root mean square), and 0.28 eV too low on average. The difference between two contacts was 0.75 eV off, which is worse than the 0.25 eV of predicting none, as it makes barriers vary with the metal far more than measured ones do. Compounds and interface energies are unchecked. That comparison came before the search was made to favour stoichiometric faces, and a rerun of most of its cases was still worse than predicting none. The calculated gaps of ZnO and β-Ga₂O₃ are only 2.50 and 4.19 eV, against a measured 3.35 (as quoted in Allen's thesis, University of Canterbury, 2008) and 4.88 (as quoted by Mock et al., Physical Review B 96, 245205, 2017), so hole barriers are probably too low. So these values are this method's, and aren't known to be a real contact's.", "properties": {}}, "notes": ["on this polar face the barrier is rough, as the potential's slope in the semiconductor's middle is followed in a straight line to the face", "arsenic's chemical potential is against its layers as r²SCAN relaxed them, which lie much further apart than in grey arsenic", "every interface is clean and at 0 K; the search lets the outer 3 to 4 Å of each crystal mix, which for a reactive metal can take up most or all of the contact, as that may be only 11 Å thick", "the search is short and can miss the lowest arrangement, and the barriers have no image lowering or band bending", "the k-mesh is shifted to leave out the zone's centre, so states at a band's very edge aren't sampled; a negative barrier means that the Fermi level lies in the band, and its size is rough", "VASP supplied the band edges' small steps from the k-mesh to the true extrema, and the spin–orbit shift", "in choosing the cells, any more or less O than a stoichiometric face has was priced at whichever end of the semiconductor's range of chemical potentials favours it least", "the search could add or remove outer atoms, so the element that meets the contact needn't be the one that usually ends this face"], "caution": "Some of these results are doubtful; see the notes after them.", "electron_barrier_eV": -0.63, "hole_barrier_eV": 3.13, "hse06_band_gap_eV": 2.5, "interface_energy_J_per_m2": -1.42, "interface_energy_with_no_reservoir_J_per_m2": 0.76, "values_are": "means over the cells", "cells_without_a_result": 0, "barrier_standard_error_eV": 0.27, "barrier_standard_error_is": "from the 0.27 eV by which such a contact's cells usually scatter", "chemical_potentials_against_the_elements_eV": {"Zn": -1.64, "O": -1.64, "Y": -1.83, "As": -1.83}, "cells": [{"contact_face": "(111)", "contact_strains_percent": [4.0, 4.0], "area_angstrom2": 63.6, "formula": "As16O64Y21Zn59", "electron_barrier_eV": -0.63, "hole_barrier_eV": 3.13, "interface_energy_J_per_m2": -1.42, "rough_electron_barrier_at_the_opposite_face_eV": -0.44, "depth_of_the_deepest_atom_whose_bonding_differs_from_the_bulks_angstrom": 5.5, "k_mesh": [4, 4, 1], "largest_force_eV_per_angstrom": 0.109, "relaxation_settled": true, "thickest_mixed_layer_angstrom": 2.8, "contact_atoms": 37, "contact_atoms_over_3.6_angstrom_from_the_semiconductors": 18, "structure_from_the_learned_potential": {"lattice_angstrom": [[-1.619, 8.415, 0.0], [-6.478, -5.61, 0.0], [-2.012, -1.064, 38.101]], "species": ["Y", "Y", "Y", "Y", "As", "As", "As", "As", "Zn", "O", "Y", "Y", "Y", "O", "O", "O", "O", "O", "O", "O", "Y", "Zn", "Zn", "Zn", "Zn", "Zn", "Zn", "O", "O", "O", "O", "O", "O", "O", "Zn", "Zn", "Zn", "Zn", "Zn", "Zn", "Zn", "O", "O", "O", "O", "O", "O", "O", "Zn", "Zn", "Zn", "Zn", "Zn", "Zn", "Zn", "O", "O", "O", "O", "O", "O", "O", "Zn", "Zn", "Zn", "Zn", "Zn", "Zn", "Zn", "O", "O", "O", "O", "O", "O", "O", "Zn", "Zn", "Zn", "Zn", "Zn", "Zn", "Zn", "O", "O", "O", "O", "O", "O", "O", "Zn", "Zn", "Zn", "Zn", "Zn", "Zn", "Zn", "O", "O", "O", "O", "O", "O", "O", "Zn", "Zn", "Zn", "Zn", "Zn", "Zn", "Zn", "Zn", "Zn", "Zn", "Zn", "Zn", "O", "O", "O", "O", "O", "Zn", "O", "O", "Zn", "Y", "Zn", "O", "Zn", "O", "O", "O", "Zn", "O", "O", "O", "Y", "Y", "Y", "Y", "As", "As", "As", "As", "Y", "Y", "Y", "Y", "As", "As", "As", "As", "Y", "Y", "Y", "Y", "As", "As", "As", "As"], "cartesian_positions_angstrom": [[-3.986, -3.353, -15.822], [-0.682, -0.511, -15.805], [-1.496, 3.666, -15.792], [-4.779, 0.911, -15.631], [-3.025, -1.108, -14.323], [-3.892, 3.441, -14.201], [-7.467, 0.316, -14.079], [-6.364, -3.792, -14.09], [-3.292, 5.615, -13.261], [-4.762, 0.912, -13.112], [-2.615, 1.28, -12.715], [-5.354, -1.165, -12.69], [-6.213, 2.518, -12.665], [-3.412, 5.704, -11.115], [-1.75, 2.521, -10.945], [-7.899, 2.687, -10.905], [-4.952, -2.613, -10.881], [-3.205, 0.075, -10.825], [-6.26, -0.028, -10.783], [-4.97, 2.823, -10.752], [-1.68, 4.621, -10.452], [-1.554, -0.883, -10.306], [-6.442, -3.833, -10.31], [-4.985, 4.765, -10.295], [-3.418, 1.871, -9.973], [-6.45, 1.775, -9.896], [-4.665, -0.896, -9.901], [-1.606, -0.936, -8.3], [-6.48, -3.745, -8.299], [-4.862, 4.693, -8.293], [-1.63, 4.673, -8.26], [-3.251, 1.885, -8.076], [-6.478, 1.851, -8.008], [-4.835, -0.934, -8.015], [-3.268, 5.631, -7.566], [-0.045, 0.026, -7.526], [-4.871, -2.865, -7.526], [-1.576, 2.796, -7.526], [-4.862, 2.881, -7.463], [-3.164, -0.009, -7.458], [-6.505, -0.043, -7.435], [-4.862, -2.818, -5.569], [-6.492, -0.009, -5.5], [-3.221, -0.003, -5.518], [-4.856, 2.825, -5.521], [-0.012, 0.011, -5.57], [-1.611, 2.811, -5.577], [-3.241, 5.614, -5.608], [-6.48, -3.739, -4.887], [-1.645, 4.669, -4.886], [-4.853, -0.948, -4.895], [-6.485, 1.881, -4.896], [-1.604, -0.948, -4.884], [-3.233, 1.876, -4.893], [-4.855, 4.695, -4.886], [-6.478, -3.74, -2.929], [-1.619, 4.675, -2.929], [-4.858, -0.935, -2.929], [-6.478, 1.87, -2.929], [-1.619, -0.935, -2.929], [-3.239, 1.87, -2.929], [-4.858, 4.675, -2.929], [-4.858, -2.805, -2.296], [-6.478, 0.0, -2.296], [-3.239, 0.0, -2.296], [-4.858, 2.805, -2.296], [0.0, 0.0, -2.296], [-1.619, 2.805, -2.296], [-3.239, 5.61, -2.296], [-4.858, -2.805, -0.316], [-6.478, 0.0, -0.316], [-3.239, 0.0, -0.316], [-4.858, 2.805, -0.316], [0.0, 0.0, -0.316], [-1.619, 2.805, -0.316], [-3.239, 5.61, -0.316], [-6.478, -3.74, 0.316], [-1.619, 4.675, 0.316], [-4.858, -0.935, 0.316], [-6.478, 1.87, 0.316], [-1.619, -0.935, 0.316], [-3.239, 1.87, 0.316], [-4.858, 4.675, 0.316], [-6.478, -3.74, 2.296], [-1.619, 4.675, 2.296], [-4.858, -0.935, 2.296], [-6.478, 1.87, 2.296], [-1.619, -0.935, 2.296], [-3.239, 1.87, 2.296], [-4.858, 4.675, 2.296], [-4.858, -2.805, 2.929], [-6.478, 0.0, 2.929], [-3.239, 0.0, 2.929], [-4.858, 2.805, 2.929], [0.0, 0.0, 2.929], [-1.619, 2.805, 2.929], [-3.239, 5.61, 2.929], [-4.835, -2.826, 5.072], [-6.458, 0.019, 4.927], [-3.229, 0.045, 4.894], [-4.902, 2.798, 4.999], [0.003, -0.031, 4.936], [-1.599, 2.832, 4.938], [-3.292, 5.566, 4.835], [-6.507, -3.796, 5.527], [-1.623, 4.708, 5.619], [-4.845, -0.921, 5.312], [-6.509, 1.849, 5.669], [-1.641, -0.981, 5.594], [-3.244, 1.918, 5.518], [-4.786, 4.64, 5.651], [-2.44, 6.073, 7.472], [-4.692, 2.637, 8.31], [-4.798, -2.731, 7.833], [-2.848, -0.19, 7.683], [-1.62, 3.063, 7.863], [-3.099, 1.803, 7.551], [-6.478, -3.652, 7.596], [-6.418, 1.829, 7.754], [-4.785, 4.63, 7.816], [-4.678, -0.88, 8.347], [-7.846, 3.009, 8.443], [-1.452, -1.027, 8.881], [-1.787, 4.704, 8.898], [-6.495, 0.032, 8.666], [-3.803, 5.084, 9.885], [-4.384, -0.704, 10.357], [-7.475, 3.276, 10.441], [-1.102, -0.372, 10.714], [-6.041, 0.314, 10.615], [-4.25, 2.979, 10.374], [-3.989, -2.543, 11.088], [-5.919, 2.209, 11.178], [-2.901, 0.181, 11.291], [-2.672, 6.203, 11.467], [-1.069, 3.132, 11.696], [-5.738, -3.625, 12.092], [-2.999, 2.224, 12.206], [-7.325, -0.364, 12.325], [-2.729, -1.582, 12.83], [-5.922, 2.221, 13.685], [-5.206, -1.874, 14.234], [-2.843, 4.814, 14.3], [-1.717, 0.716, 14.236], [-5.221, 4.47, 15.758], [-4.305, 0.343, 15.77], [-1.908, 7.237, 15.797], [-1.109, 3.075, 15.819], [-6.74, -0.163, 17.401], [-3.563, 2.62, 17.402], [-5.966, -4.427, 17.41], [-2.733, -1.577, 17.393], [-1.937, 0.743, 19.063], [-5.136, -2.058, 19.063], [-2.741, 4.959, 19.062], [-5.953, 2.154, 19.054], [-1.105, 3.125, 20.687], [-4.374, 0.276, 20.714], [-1.901, 7.265, 20.697], [-5.139, 4.489, 20.64]]}, "structure_relaxed_in_r2scan": {"lattice_angstrom": [[-1.619, 8.415, 0.0], [-6.478, -5.61, 0.0], [-2.019, -1.061, 38.107]], "species": ["Y", "Y", "Y", "Y", "As", "As", "As", "As", "Zn", "O", "Y", "Y", "Y", "O", "O", "O", "O", "O", "O", "O", "Y", "Zn", "Zn", "Zn", "Zn", "Zn", "Zn", "O", "O", "O", "O", "O", "O", "O", "Zn", "Zn", "Zn", "Zn", "Zn", "Zn", "Zn", "O", "O", "O", "O", "O", "O", "O", "Zn", "Zn", "Zn", "Zn", "Zn", "Zn", "Zn", "O", "O", "O", "O", "O", "O", "O", "Zn", "Zn", "Zn", "Zn", "Zn", "Zn", "Zn", "O", "O", "O", "O", "O", "O", "O", "Zn", "Zn", "Zn", "Zn", "Zn", "Zn", "Zn", "O", "O", "O", "O", "O", "O", "O", "Zn", "Zn", "Zn", "Zn", "Zn", "Zn", "Zn", "O", "O", "O", "O", "O", "O", "O", "Zn", "Zn", "Zn", "Zn", "Zn", "Zn", "Zn", "Zn", "Zn", "Zn", "Zn", "Zn", "O", "O", "O", "O", "O", "Zn", "O", "O", "Zn", "Y", "Zn", "O", "Zn", "O", "O", "O", "Zn", "O", "O", "O", "Y", "Y", "Y", "Y", "As", "As", "As", "As", "Y", "Y", "Y", "Y", "As", "As", "As", "As", "Y", "Y", "Y", "Y", "As", "As", "As", "As"], "cartesian_positions_angstrom": [[-3.979, -3.346, -15.829], [-0.679, -0.516, -15.816], [-1.501, 3.669, -15.801], [-4.772, 0.915, -15.611], [-3.006, -1.116, -14.322], [-3.901, 3.444, -14.228], [-7.457, 0.309, -14.098], [-6.356, -3.788, -14.063], [-3.27, 5.603, -13.283], [-4.75, 0.919, -13.179], [-2.607, 1.29, -12.73], [-5.331, -1.167, -12.697], [-6.225, 2.507, -12.67], [-3.403, 5.692, -11.107], [-1.759, 2.518, -10.948], [-7.904, 2.684, -10.915], [-4.963, -2.603, -10.885], [-3.213, 0.075, -10.85], [-6.251, -0.018, -10.801], [-4.98, 2.827, -10.771], [-1.668, 4.619, -10.46], [-1.566, -0.887, -10.33], [-6.445, -3.839, -10.33], [-4.989, 4.772, -10.315], [-3.426, 1.867, -9.988], [-6.45, 1.784, -9.902], [-4.67, -0.888, -9.904], [-1.612, -0.934, -8.317], [-6.483, -3.742, -8.315], [-4.862, 4.691, -8.307], [-1.628, 4.673, -8.274], [-3.258, 1.883, -8.091], [-6.482, 1.848, -8.016], [-4.836, -0.932, -8.022], [-3.269, 5.633, -7.571], [-0.05, 0.028, -7.539], [-4.87, -2.867, -7.537], [-1.58, 2.795, -7.531], [-4.864, 2.881, -7.47], [-3.164, -0.009, -7.462], [-6.507, -0.043, -7.43], [-4.864, -2.818, -5.574], [-6.493, -0.008, -5.495], [-3.224, -0.001, -5.519], [-4.858, 2.825, -5.523], [-0.015, 0.012, -5.576], [-1.613, 2.812, -5.578], [-3.244, 5.615, -5.61], [-6.481, -3.738, -4.895], [-1.648, 4.67, -4.893], [-4.854, -0.948, -4.902], [-6.489, 1.885, -4.904], [-1.605, -0.945, -4.892], [-3.234, 1.879, -4.899], [-4.857, 4.697, -4.893], [-6.478, -3.74, -2.929], [-1.619, 4.675, -2.929], [-4.858, -0.935, -2.929], [-6.478, 1.87, -2.929], [-1.619, -0.935, -2.929], [-3.239, 1.87, -2.929], [-4.858, 4.675, -2.929], [-4.858, -2.805, -2.296], [-6.478, 0.0, -2.296], [-3.239, 0.0, -2.296], [-4.858, 2.805, -2.296], [0.0, 0.0, -2.296], [-1.619, 2.805, -2.296], [-3.239, 5.61, -2.296], [-4.858, -2.805, -0.316], [-6.478, 0.0, -0.316], [-3.239, 0.0, -0.316], [-4.858, 2.805, -0.316], [0.0, 0.0, -0.316], [-1.619, 2.805, -0.316], [-3.239, 5.61, -0.316], [-6.478, -3.74, 0.316], [-1.619, 4.675, 0.316], [-4.858, -0.935, 0.316], [-6.478, 1.87, 0.316], [-1.619, -0.935, 0.316], [-3.239, 1.87, 0.316], [-4.858, 4.675, 0.316], [-6.478, -3.74, 2.296], [-1.619, 4.675, 2.296], [-4.858, -0.935, 2.296], [-6.478, 1.87, 2.296], [-1.619, -0.935, 2.296], [-3.239, 1.87, 2.296], [-4.858, 4.675, 2.296], [-4.858, -2.805, 2.929], [-6.478, 0.0, 2.929], [-3.239, 0.0, 2.929], [-4.858, 2.805, 2.929], [0.0, 0.0, 2.929], [-1.619, 2.805, 2.929], [-3.239, 5.61, 2.929], [-4.825, -2.836, 5.061], [-6.447, 0.017, 4.919], [-3.241, 0.048, 4.88], [-4.895, 2.8, 5.0], [0.014, -0.037, 4.936], [-1.594, 2.81, 4.913], [-3.272, 5.561, 4.842], [-6.506, -3.801, 5.544], [-1.599, 4.684, 5.62], [-4.838, -0.932, 5.292], [-6.498, 1.844, 5.688], [-1.647, -0.976, 5.594], [-3.236, 1.909, 5.541], [-4.768, 4.641, 5.675], [-2.453, 6.028, 7.478], [-4.699, 2.626, 8.351], [-4.803, -2.71, 7.862], [-2.859, -0.181, 7.684], [-1.616, 3.13, 7.825], [-3.095, 1.827, 7.57], [-6.464, -3.644, 7.602], [-6.417, 1.843, 7.766], [-4.801, 4.637, 7.82], [-4.689, -0.866, 8.376], [-7.866, 3.014, 8.463], [-1.445, -0.999, 8.866], [-1.809, 4.719, 8.958], [-6.527, 0.045, 8.704], [-3.827, 5.096, 9.904], [-4.388, -0.688, 10.37], [-7.491, 3.277, 10.456], [-1.116, -0.382, 10.713], [-6.042, 0.334, 10.622], [-4.276, 2.981, 10.37], [-4.013, -2.536, 11.099], [-5.936, 2.222, 11.22], [-2.906, 0.191, 11.295], [-2.689, 6.203, 11.475], [-1.086, 3.136, 11.688], [-5.782, -3.632, 12.122], [-3.009, 2.235, 12.21], [-7.324, -0.372, 12.325], [-2.742, -1.579, 12.836], [-5.938, 2.22, 13.705], [-5.214, -1.873, 14.244], [-2.846, 4.818, 14.304], [-1.727, 0.731, 14.235], [-5.222, 4.482, 15.77], [-4.322, 0.363, 15.771], [-1.894, 7.262, 15.789], [-1.109, 3.086, 15.832], [-6.742, -0.152, 17.4], [-3.566, 2.623, 17.418], [-5.969, -4.422, 17.43], [-2.732, -1.564, 17.382], [-1.938, 0.749, 19.06], [-5.145, -2.048, 19.064], [-2.735, 4.969, 19.058], [-5.957, 2.154, 19.063], [-1.11, 3.129, 20.676], [-4.374, 0.274, 20.724], [-1.908, 7.268, 20.702], [-5.141, 4.499, 20.631]]}}], "notes_on_the_results": {"notes": ["in cell 1 one or more of the contact's atoms have at least four O neighbours, as in their oxide, which the mixed layer's thickness can miss; the barrier is that of this reacted interface", "at electron barriers under 0.37 eV the Fermi level is inside r²SCAN's own conduction band, whose electrons may hold the barrier up", "in its cell the two crystals have mixed, so the interface isn't abrupt: the barrier there is that of the mixed layer found, and not of the contact's own crystal and face, and the interface energy includes the heat of that reaction, as far as this thin cell and short search let it go", "the search could add or remove atoms at the chemical potentials given, as if from a reservoir, and the interface energy includes what that gained; had the two crystals been their only source, with pure elements left over, the same cells would give 0.76 J/m², or less if those elements reacted in turn"]}, "run_times": ["structure search with the learned potential PET-MAD, 2 runs (160 to 184 atoms): 556 to 754 s each on 16 vCPUs (AMD EPYC).", "r²SCAN relaxation in our DFT code (160 atoms): 170 s on 16 vCPUs (AMD EPYC).", "r²SCAN single point in our DFT code (160 atoms): 1,577 s on 16 vCPUs (Intel Xeon)."]}